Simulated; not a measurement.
{"formula": "MnIn2HfO6", "space_group": "R3", "property": "relaxed structure and formation energy", "method": {"name": "r²SCAN+U (U = 1.7 eV on Mn)", "program": "dft", "known_error": "On oxides and halides with a U in our tests, it missed measured formation enthalpies by 0.03 eV per atom and volumes by 1% on average. Its competing phases and elements may have used any of our builds. Put on one zero, their energies agreed within 0.13 meV per atom in nine of ten, but about one magnetic run in fifty ended in another state."}, "notes": ["A learned potential took the relaxation's first steps, and DFT finished it. No distortion of lower symmetry was looked for, except any that an order of spins or orbitals brings, so the crystal may be unstable against one.", "The values with spin–orbit coupling rest on a further run, with no atom moved and the spins started along c. All the others leave it out.", "The hull is built from a list of measured and predicted phases of these elements, in the same method. Most of those were relaxed by a learned potential and then loosely by DFT, which in a few left the potential's cell as it was.", "The energies of the metals with a U, and of O₂, F₂ and Cl₂, each have a shift that is fitted to measured formation enthalpies.", "A label such as In1 counts that element's sites, in the structure's order.", "Our list of phases has no other structure of this formula, so none was compared.", "Its gap is called direct or indirect in the zone of the magnetic cell, which is twice as large as the crystal's primitive cell and folds its bands.", "In our tests on oxides of divalent Mn or Ni, the gap in r²SCAN with a U was mostly too narrow, by up to 1.8 eV.", "r²SCAN+U can choose the wrong magnetic order, or give one to a crystal that really has none."], "values": {"formation_energy_eV_per_atom": -2.481, "energy_above_hull_meV_per_atom": 57, "band_gap_eV": 1.74, "gap_is_direct": false, "least_direct_gap_eV": 1.76, "density_g_per_cm3": 7.43, "volume_Å3_per_atom": 12.5, "magnetic_order": "antiferromagnetic", "kind_of_order_is_decided_in_this_method": true, "net_moment_μB_per_formula_unit": 0.0, "formation_energy_with_spin_orbit_eV_per_atom": -2.478, "band_gap_with_spin_orbit_eV": 1.74, "dimensions_of_bonding": 3, "is_polar": true, "nearest_neighbours_Å": {"Hf–O": 2.04, "In–O": 2.12, "Mn–O": 2.12}, "neighbours": {"Mn": "6 O (3 at 2.12 and 3 at 2.34 Å) [MnO₆ octahedron, uneven bonds, angles 77 to 105°]", "In1": "6 O (3 at 2.12 and 3 at 2.28 Å) [InO₆ octahedron, angles 80 to 106°]", "In2": "6 O (3 at 2.14 and 3 at 2.25 Å) [InO₆ octahedron, angles 75 to 104°]", "Hf": "6 O (3 at 2.04 and 3 at 2.16 Å) [HfO₆ octahedron, angles 79 to 102°]", "O1": "2 In at 2.12 and 2.25 Å, 1 Mn at 2.12 Å and 1 Hf at 2.16 Å", "O2": "1 Hf at 2.04 Å, 2 In at 2.14 and 2.28 Å and 1 Mn at 2.34 Å"}, "shortest_distances_of_other_pairs_Å": {"In–Hf": 3.07, "Mn–In": 3.17, "Mn–Hf": 3.92, "In–In": 3.97}, "lowest_mixture_of_other_formulas": [{"formula": "MnIn2O4", "space_group": "Fd-3m", "share_of_atoms": 0.7, "formation_energy_eV_per_atom": -1.954, "structure_is_from": "the Materials Project"}, {"formula": "HfO2", "space_group": "P2_1/c", "share_of_atoms": 0.3, "formation_energy_eV_per_atom": -3.9, "structure_is_from": "the Materials Project"}], "energy_above_that_mixture_meV_per_atom": 57}, "structure": {"cell": {"a": 5.455, "c": 14.554}, "sites": [["Mn", "3a", 0, 0, 0], ["In", "3a", 0, 0, 0.2176], ["In", "3a", 0, 0, 0.718], ["Hf", "3a", 0, 0, 0.5068], ["O", "9b", 0.0003, 0.71, 0.6082], ["O", "9b", 0.0183, 0.3653, 0.7789]], "relaxed_in": "r²SCAN+U (U = 1.7 eV on Mn)", "before_relaxation": {"source": "a calculated one from the Alexandria database", "space_group": "R3", "cell": {"a": 5.508, "c": 14.73}, "sites": [["Mn", "3a", 0, 0, 0], ["In", "3a", 0, 0, 0.2166], ["In", "3a", 0, 0, 0.7168], ["Hf", "3a", 0, 0, 0.506], ["O", "9b", 0.0027, 0.7119, 0.6058], ["O", "9b", 0.0155, 0.3659, 0.777]]}}, "notes_on_the_results": {"notes": ["The lowest orders that were compared lie within 1 meV per magnetic atom of each other, so in this method the crystal would order only below about 10 K, if at all, unless other pairs of spins couple more strongly.", "Through its 6 O, Mn shares a face with 1 In, edges with 3 In, and corners with 3 In and 6 Hf. Through its 6 O, In1 shares a face with 1 Mn, edges with 3 Hf, and corners with 3 Mn and 6 In (In–O–In 128 to 131°). Through its 6 O, In2 shares a face with 1 Hf, edges with 3 Mn, and corners with 6 In (In–O–In 128 to 131°) and 3 Hf. Through its 6 O, Hf shares a face with 1 In, edges with 3 In, and corners with 6 Mn and 3 In.", "The formation energy is relative to Mn's fitted energy, tetragonal In, hcp Hf and O₂'s fitted energy.", "Occupations of the d shells' natural orbitals, out of 1 for each spin, with U = 1.7 eV on Mn: Mn, majority 1.00 × 3, 0.99 × 2 and minority 0.08 × 2, 0.03 × 3."]}, "run_times": {"relaxation_and_ground_state": ["The learned potential PET-OMat, first guess at the structure, which DFT may not use (10 atoms): 9 s on 4 vCPUs (AMD EPYC).", "r²SCAN+U single point, 5 runs (spin-polarised): from 12 s (10 atoms, 98 k-points, light settings) to 20 s (20 atoms, 49 k-points, light settings) on 4 vCPUs (AMD EPYC), summing to 76 s.", "r²SCAN+U single point, 5 runs (spin-polarised): from 12 s (10 atoms, 392 k-points) to 21 s (20 atoms, 54 k-points, light settings) on 16 vCPUs (AMD EPYC), summing to 81 s.", "r²SCAN+U relaxation (10 atoms, 98 k-points, spin-polarised, 6 steps): 10 s on 16 vCPUs (AMD EPYC).", "r²SCAN+U single point with band energies, 2 runs (20 atoms, 196 k-points, spin-polarised): 25 s (bands at 21 k-points) and 30 s (bands at 46 k-points) on 16 vCPUs (AMD EPYC).", "r²SCAN+U single point with band energies (20 atoms, 32 k-points, bands at 9 k-points, spin-polarised): 22 s on 4 vCPUs (AMD EPYC).", "r²SCAN+U+SOC single point with band energies (20 atoms, 32 k-points, bands at 9 k-points): 19 s on 16 vCPUs (AMD EPYC).", "Together these used 51 vCPU-minutes."]}}